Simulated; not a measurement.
{"formula": "LaIrAl4", "space_group": "Cmcm", "property": "optical response and colour of a metal", "method": {"name": "r²SCAN", "program": "dft", "known_error": "In our tests on 21 metals, its reflectance near 633 nm missed the measured one by 4 percentage points in the median, but by 19 to 28 in copper, TiN and AuAl₂, and in an earlier test by 38 in VN."}, "notes": ["The spectrum is that of independent particles, without local fields or spin–orbit coupling. The free electrons' damping isn't calculated, but taken as 0.1 eV. The transitions between bands are smeared by 0.1 eV, and their lifetimes, which would smooth peaks and dips, are left out.", "A reflectance is a flat surface's at normal incidence, and the colour is that of its mirror reflection in daylight. They and ε are means over polarisations. The film is free-standing and has that mean ε, and the sunlight is AM1.5G. The sphere is far smaller than the wavelength, and a value for a range is a mean over photon energy.", "r²SCAN misplaces the f levels of La, so the transitions from or to them are unreliable.", "The lowest plasmon is taken as the first energy at which ε₁ rises through zero with an ε₂ under 2, or under 5 if that zero is sharp. The strongest peak of energy loss can lie far higher. Over 8 eV ε₁ often grazes zero, so the plasmon can be many eV wide, and another zero could have counted. Its energy hasn't been tested against measurement."], "values": {"unscreened_plasma_energy_of_free_electrons_eV": 4.29, "least_unscreened_plasma_energy_over_polarisations_eV": 2.48, "polarisation_of_plasmon_and_onset": "along a", "lowest_plasmon_eV": 15.15, "interband_onset_eV": null, "reflectance_percent": {"450 nm": 52, "550 nm": 54, "633 nm": 59, "650 nm": 60}, "permittivity_at_633_nm": {"ε1": -5.2, "ε2": 18}, "interband_ε2": {"0.5 eV": 50, "0.75 eV": 52, "1 eV": 39, "1.25 eV": 32, "1.5 eV": 28, "2 eV": 17, "3 eV": 14, "5 eV": 8.0}, "plasmonic_quality_−ε1/ε2_at_633_nm": 0.29, "colour_CIELAB": {"L*": 79, "a*": 1, "b*": 3, "C*": 3}, "sunlight_absorbed_by_an_opaque_piece_percent": 39, "daylight_through_a_10_nm_film_percent": 26, "width_of_hyperbolic_range_eV": 0.0, "absorption_of_a_small_sphere_in_water_um2_per_um3": {"400 to 700 nm": 17, "700 to 1350 nm": 4.5}, "mean_interband_ε2_from_800_to_2500_nm": 40}, "structure": {"cell": {"a": 4.24, "b": 16.305, "c": 6.772}, "sites": [["La", "4c", 0, 0.3842, 0.25], ["Ir", "4c", 0, 0.7231, 0.25], ["Al", "4a", 0, 0, 0], ["Al", "4c", 0, 0.5754, 0.25], ["Al", "8f", 0, 0.1916, 0.055]], "relaxed_in": "r²SCAN", "starting_structure": "a calculated one from the Alexandria database"}, "ground_state": {"method": "r²SCAN", "program": "dft", "energy_above_hull_meV_per_atom": 69, "magnetic_order": "none"}, "notes_on_the_results": {"notes": ["The free electrons' plasma energy is 4.29 eV (5.4 along a, 2.5 along b and 4.4 along c). The plasmon is given for light polarised along a, where the crystal conducts best. With the transitions between bands, the lowest plasmon lies at 15.15 eV, where that polarisation's ε₁ rises through zero and ε₂, with the free electrons' part, is 0.44.", "For light polarised along a, the ε₂ of the transitions between bands is already over 1 at 0.3 eV, the lowest energy that is looked at, so no onset is given. A clear window, in which it stays under 1 just above the plasmon, is looked for only where the plasmon lies under 5 eV.", "At 633 nm, by axis, ε is −9.4 + 16i along a, 0.37 + 20i along b and −6.5 + 17i along c. Depending on the polarisation, it reflects 64% along a, 54% along b and 60% along c, a contrast of 10 points.", "The absorption of a small sphere of it in water has no strong, clear peak between 0.5 and 5 eV, but rises to 62 μm² per μm³ by 5 eV. The sphere's plasmon needs ε₁ near −3.5 and a small ε₂.", "From 0.32 eV to 1.86 eV, ε₁ is negative for one polarisation and positive for another, and that is the widest of several such stretches. But to count as hyperbolic it has to be larger in size than ε₂ in both, and no such range is 0.05 eV wide. Within that stretch it comes nearest at 0.56 eV, where ε is −62 + 76i along a, 26 + 53i along b and −25 + 53i along c.", "The remaining notes are on the crystal's structure and ground state.", "Another structure of this formula, one built by analogy with a form of LaCoAl₄, in space group Pmma, lies 24 meV per atom below the crystal."]}, "run_times": {"this_property": ["r²SCAN single point with independent-particle optics (12 atoms, 320 k-points, 80-point k-mesh for the optics, 144 bands, k·p interpolation between the k-points): 2.1 min on 4 vCPUs (Intel Xeon)."]}}